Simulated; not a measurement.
{"material": "amorphous SiO₂/largely crystalline HfO₂ with an oxide layer of 75% B and 25% Lu", "family": "dipole layers between amorphous silica and largely crystalline hafnia", "design": {"dopant": "Lu", "codopant": "B", "share": 75}, "added_cations_1e14_per_cm2": {"B": 5.44, "Lu": 1.81}, "method": "Learned potentials made this structure. NEP89 quenched the two films, and PET-MAD relaxed them, and then, with every mass set to 25 u, melted the middle of the stack at 5000 K, held it at 3200 K for 4.5 ps, cooled it to 1400 K in 9 ps and then to 100 K, and relaxed it. r²SCAN at 500 eV (PAW, Γ point, dipole correction) then relaxed it for up to 12 steps, towards 0.12 eV/Å. Atoms tagged 0 stayed where the potentials put them, and those tagged 2 moved as one body. The undoped stacks' and crystalline oxides' values were calculated beforehand in the DFT code, with the same PAW files. A threshold shift is the vacuum step of a blank, which is the same stack with a layer of HfO₂, less this stack's.", "check_against_measurements": "This method missed its check: for six elements, differences between mean shifts were 0.32 V off, where 0.25 was allowed and predicting no change gives 0.44. That supports a large change's direction, and not its size. The other quantities are unchecked. No measured shift was compared for B. No measured shift was compared for Lu.", "limits": "There is no silicon channel, gate metal or fixed charge, and the layer was put at the interface by hand. The potentials have no explicit long-range electrostatics. PET-MAD's energies favour large dipoles more than r²SCAN's do, so it probably exaggerates differences between layers. The slab's free faces can set its gap. The melt's height is fixed by an assumed volume for each oxide, which the added thickness mostly repeats.", "note": "This is one small glass. Its step scatters from glass to glass by 0.6 to 1.2 V, depending on the layer, so only the mean of many is a prediction. A state's shares are as the DFT code divides it among the atoms, and another division would give other shares.", "zero_of_the_shifts": "The blank only adds HfO₂ to HfO₂, which should shift nothing, yet its vacuum step lies 0.26 ± 0.05 V from that of the stack with no layer, for an unknown cause. So the zero of these shifts is unsure by about that much, and those from the blank were mostly more negative than the measured ones. This layer's mean shift is negative from the blank and positive from the stack with no layer, so the calculation doesn't show which way it moves a threshold.", "threshold_shift_of_all_cells_V": {"mean": -0.133, "standard_error": 0.079, "cells": 128, "mean_from_the_stack_with_no_layer": 0.132}, "r2SCAN": {"vacuum_step_hafnia_less_silica_eV": -1.533, "slab_gap_eV": 3.784, "highest_filled_state_shares": {"Si": 0.0, "O": 0.9, "Hf": 0.05, "B": 0.0, "Lu": 0.05}, "lowest_empty_state_shares": {"Si": 0.0, "O": 0.39, "Hf": 0.61, "B": 0.0, "Lu": 0.0}, "threshold_shift_V": 0.128, "largest_force_left_eV_per_angstrom": 0.088, "dopants": {"B": {"effective_coordination_number": 2.75, "oxygen_bond_angstrom": 1.35, "share_of_its_oxygens_on_Si": 0.19, "share_of_its_oxygens_on_Hf": 0.81}, "Lu": {"effective_coordination_number": 4.84, "oxygen_bond_angstrom": 2.183, "share_of_its_oxygens_on_Si": 0.42, "share_of_its_oxygens_on_Hf": 0.58}}, "Si_O_Si_bridges": 44, "oxygens_on_one_Si": 8, "O_O_bonds": 0}, "structure_from_the_learned_potentials": {"cell_angstrom": [10.5, 10.5, 29.0], "elements": "Si O Si O O Si Si O Si O O O O Si O Si O O O O Si O Si O O Si Si Si O O O O Si O O Si O O O Si O O O Si O Si O O O O O O O Si Si O O O O O O O Si Si Si O Si O O Si O O O Hf O O O Hf Hf O Hf O O O O O O O O O O Hf O O O Hf O O O Hf O O O O O Hf O O O Hf O Hf O Hf Hf O Hf O O O O O Hf Hf O Hf Hf O O O Hf O Hf Hf O O Hf O O O Hf O Hf Hf O O O O O O O O B B B B Lu B O B O Lu O O", "tags": "00001100011011111111101000011110101011010100110101001100111000000000110012211121221212212221111111212211222122122122121112221111221221122122211111111111111111111111", "positions_angstrom": [[4.75, 7.036, 8.779], [2.42, 5.132, 6.033], [0.911, 1.338, 6.298], [9.968, 1.146, 5.529], [8.293, 0.583, 12.081], [7.201, 5.556, 9.412], [4.015, 5.354, 6.411], [6.361, 6.863, 8.989], [9.177, 10.267, 5.962], [10.115, 7.469, 9.789], [5.627, 0.842, 12.024], [8.077, 5.046, 8.132], [2.321, 3.542, 13.385], [4.258, 0.693, 11.186], [6.183, 4.572, 10.202], [0.939, 8.614, 12.921], [2.436, 4.164, 10.71], [10.316, 6.104, 12.091], [4.505, 0.932, 9.602], [1.941, 8.898, 9.647], [1.578, 4.786, 9.471], [4.184, 5.686, 8.02], [2.969, 8.424, 10.829], [8.884, 2.545, 8.244], [4.571, 6.675, 5.623], [6.017, 2.934, 6.386], [1.333, 4.062, 6.627], [7.061, 1.435, 11.514], [2.054, 7.802, 12.01], [6.534, 5.507, 12.81], [3.655, 9.742, 11.449], [9.097, 10.41, 7.602], [1.854, 3.881, 14.947], [2.568, 8.235, 5.642], [3.15, 1.754, 11.842], [8.727, 3.839, 7.271], [10.344, 9.352, 11.945], [7.039, 1.246, 9.883], [7.56, 3.459, 6.181], [9.801, 6.081, 10.584], [10.188, 4.301, 6.633], [7.121, 2.977, 11.995], [1.618, 2.688, 5.792], [0.97, 7.788, 8.995], [1.824, 6.364, 9.125], [9.85, 0.379, 11.611], [4.386, 8.223, 7.719], [0.298, 1.379, 12.408], [6.209, 0.022, 7.638], [9.853, 0.68, 10.008], [0.701, 8.116, 7.46], [10.209, 9.089, 5.442], [0.006, 4.786, 9.891], [3.129, 3.43, 11.962], [6.171, 10.5, 6.008], [0.667, 1.459, 7.898], [8.224, 5.954, 10.581], [4.63, 3.885, 12.147], [4.098, 7.424, 10.22], [5.818, 1.536, 5.546], [7.659, 10.104, 5.432], [1.819, 3.884, 8.148], [4.148, 8.184, 6.096], [5.887, 1.155, 8.747], [1.2, 8.951, 6.156], [4.926, 4.071, 5.993], [9.696, 1.158, 8.488], [5.078, 9.391, 5.506], [1.225, 5.297, 15.166], [6.174, 4.306, 11.833], [1.77, 10.483, 6.168], [5.759, 2.565, 7.957], [3.577, 6.408, 16.519], [4.255, 2.463, 23.144], [0.254, 9.467, 21.555], [3.442, 5.568, 19.033], [3.676, 3.231, 18.919], [6.974, 6.381, 14.574], [6.921, 7.713, 22.041], [4.22, 7.983, 19.117], [4.257, 5.962, 23.143], [3.112, 0.714, 23.566], [6.659, 7.801, 19.936], [5.554, 7.711, 23.513], [3.016, 3.21, 15.873], [0.257, 5.965, 21.555], [5.505, 9.466, 21.557], [9.322, 0.849, 19.099], [0.302, 4.213, 23.51], [8.031, 2.463, 21.752], [8.033, 5.963, 21.75], [9.976, 5.952, 16.079], [6.457, 6.281, 17.872], [1.315, 0.634, 19.939], [1.672, 4.242, 19.854], [5.385, 6.212, 19.454], [9.371, 9.336, 17.672], [9.374, 1.636, 16.258], [8.361, 4.213, 23.563], [10.396, 5.949, 19.436], [5.502, 2.464, 21.557], [3.113, 7.714, 23.565], [6.899, 2.195, 17.841], [1.434, 7.707, 19.841], [0.252, 2.462, 21.552], [9.506, 2.462, 23.14], [3.11, 4.214, 23.568], [4.362, 0.766, 18.585], [5.552, 4.212, 23.513], [9.509, 9.462, 23.144], [8.986, 5.893, 17.957], [9.506, 5.962, 23.14], [0.305, 0.714, 23.512], [8.176, 0.5, 17.36], [1.67, 4.213, 22.039], [2.783, 9.464, 21.753], [2.905, 1.933, 17.404], [5.505, 5.963, 21.556], [6.734, 9.476, 17.891], [9.394, 7.748, 19.611], [9.549, 4.066, 19.544], [8.363, 0.715, 23.568], [4.257, 9.463, 23.142], [6.92, 0.713, 22.042], [6.299, 4.255, 19.696], [0.18, 9.467, 19.298], [7.993, 7.761, 18.043], [6.587, 0.693, 20.016], [2.78, 2.464, 21.754], [2.784, 5.962, 21.753], [5.599, 2.312, 19.375], [5.553, 0.715, 23.515], [1.669, 0.712, 22.038], [2.604, 7.344, 18.023], [0.637, 2.702, 15.059], [8.032, 9.464, 21.759], [1.672, 7.713, 22.039], [8.374, 7.302, 16.067], [8.363, 7.71, 23.567], [0.304, 7.714, 23.511], [6.919, 4.213, 22.039], [6.925, 4.812, 15.677], [5.435, 9.591, 19.371], [0.05, 2.35, 19.477], [1.702, 9.245, 17.67], [1.673, 9.655, 13.865], [0.888, 6.303, 17.653], [1.134, 2.42, 17.83], [7.455, 8.418, 13.763], [7.578, 10.297, 15.44], [9.116, 5.797, 14.132], [2.582, 0.391, 16.121], [9.98, 6.472, 13.35], [4.206, 7.43, 15.912], [2.576, 9.638, 16.646], [2.912, 4.34, 19.263], [1.75, 1.169, 13.781], [7.526, 9.352, 14.599], [3.567, 8.703, 16.401], [10.008, 2.759, 15.917], [0.14, 7.555, 13.899], [7.547, 4.317, 17.556], [5.28, 7.418, 15.148], [9.551, 3.978, 16.357]]}, "structure_after_r2SCAN": {"cell_angstrom": [10.5, 10.5, 29.0], "elements": "Si O Si O O Si Si O Si O O O O Si O Si O O O O Si O Si O O Si Si Si O O O O Si O O Si O O O Si O O O Si O Si O O O O O O O Si Si O O O O O O O Si Si Si O Si O O Si O O O Hf O O O Hf Hf O Hf O O O O O O O O O O Hf O O O Hf O O O Hf O O O O O Hf O O O Hf O Hf O Hf Hf O Hf O O O O O Hf Hf O Hf Hf O O O Hf O Hf Hf O O Hf O O O Hf O Hf Hf O O O O O O O O B B B B Lu B O B O Lu O O", "tags": "00001100011011111111101000011110101011010100110101001100111000000000110012211121221212212221111111212211222122122122121112221111221221122122211111111111111111111111", "positions_angstrom": [[4.75, 7.036, 8.779], [2.42, 5.132, 6.033], [0.911, 1.338, 6.298], [9.968, 1.146, 5.529], [8.289, 0.552, 12.071], [7.208, 5.559, 9.404], [4.015, 5.354, 6.411], [6.361, 6.863, 8.989], [9.177, 10.267, 5.962], [10.086, 7.461, 9.727], [5.629, 0.86, 12.008], [8.077, 5.046, 8.132], [2.346, 3.612, 13.275], [4.264, 0.694, 11.169], [6.206, 4.539, 10.157], [0.95, 8.646, 12.92], [2.486, 4.188, 10.652], [10.385, 6.176, 12.018], [4.502, 0.923, 9.585], [1.934, 8.895, 9.666], [1.578, 4.796, 9.454], [4.184, 5.686, 8.02], [2.975, 8.427, 10.837], [8.884, 2.545, 8.244], [4.571, 6.675, 5.623], [6.017, 2.934, 6.386], [1.333, 4.062, 6.627], [7.074, 1.429, 11.501], [2.079, 7.824, 12.041], [6.522, 5.52, 12.725], [3.667, 9.746, 11.447], [9.097, 10.41, 7.602], [1.91, 4.0, 14.823], [2.568, 8.235, 5.642], [3.146, 1.761, 11.789], [8.727, 3.839, 7.271], [10.357, 9.346, 11.922], [7.044, 1.242, 9.874], [7.56, 3.459, 6.181], [9.8, 6.083, 10.54], [10.188, 4.301, 6.633], [7.174, 2.972, 11.974], [1.618, 2.688, 5.792], [0.97, 7.788, 8.995], [1.826, 6.372, 9.123], [9.846, 0.37, 11.601], [4.386, 8.223, 7.719], [0.282, 1.374, 12.404], [6.209, 0.022, 7.638], [9.856, 0.68, 10.005], [0.701, 8.116, 7.46], [10.209, 9.089, 5.442], [0.008, 4.777, 9.874], [3.169, 3.436, 11.888], [6.171, 10.5, 6.008], [0.667, 1.459, 7.898], [8.226, 5.946, 10.585], [4.68, 3.823, 12.088], [4.094, 7.421, 10.22], [5.818, 1.536, 5.546], [7.659, 10.104, 5.432], [1.819, 3.884, 8.148], [4.148, 8.184, 6.096], [5.887, 1.155, 8.747], [1.2, 8.951, 6.156], [4.926, 4.071, 5.993], [9.696, 1.158, 8.488], [5.078, 9.391, 5.506], [1.29, 5.424, 15.015], [6.21, 4.283, 11.785], [1.77, 10.483, 6.168], [5.759, 2.565, 7.957], [3.704, 6.502, 16.421], [4.254, 2.616, 22.972], [0.254, 9.619, 21.384], [3.477, 5.722, 18.905], [3.7, 3.381, 18.763], [7.005, 6.453, 14.439], [6.92, 7.866, 21.869], [4.267, 8.14, 18.932], [4.257, 6.114, 22.971], [3.111, 0.866, 23.394], [6.692, 7.959, 19.764], [5.553, 7.864, 23.341], [3.085, 3.355, 15.748], [0.256, 6.118, 21.383], [5.504, 9.618, 21.385], [9.356, 0.993, 18.906], [0.301, 4.365, 23.338], [8.03, 2.616, 21.58], [8.032, 6.116, 21.578], [10.047, 6.116, 15.915], [6.528, 6.421, 17.723], [1.338, 0.78, 19.768], [1.692, 4.394, 19.679], [5.43, 6.363, 19.278], [9.422, 9.482, 17.488], [9.393, 1.804, 16.095], [8.36, 4.366, 23.391], [10.447, 6.105, 19.259], [5.502, 2.617, 21.385], [3.112, 7.867, 23.393], [6.953, 2.338, 17.688], [1.473, 7.855, 19.669], [0.251, 2.615, 21.381], [9.506, 2.615, 22.968], [3.11, 4.366, 23.396], [4.411, 0.914, 18.416], [5.552, 4.365, 23.341], [9.508, 9.615, 22.972], [9.059, 6.075, 17.782], [9.505, 6.115, 22.969], [0.304, 0.867, 23.34], [8.211, 0.634, 17.159], [1.669, 4.366, 21.868], [2.782, 9.617, 21.581], [2.959, 2.073, 17.258], [5.504, 6.115, 21.384], [6.772, 9.63, 17.716], [9.436, 7.907, 19.442], [9.574, 4.21, 19.328], [8.362, 0.868, 23.396], [4.256, 9.616, 22.97], [6.919, 0.866, 21.87], [6.34, 4.404, 19.541], [0.212, 9.615, 19.116], [8.038, 7.915, 17.868], [6.617, 0.842, 19.848], [2.779, 2.617, 21.583], [2.783, 6.115, 21.581], [5.645, 2.462, 19.203], [5.552, 0.868, 23.343], [1.669, 0.865, 21.866], [2.659, 7.495, 17.849], [0.69, 2.838, 14.954], [8.031, 9.616, 21.588], [1.671, 7.866, 21.867], [8.403, 7.441, 15.895], [8.362, 7.863, 23.395], [0.303, 7.867, 23.34], [6.918, 4.366, 21.867], [6.951, 4.918, 15.569], [5.476, 9.744, 19.198], [0.076, 2.492, 19.298], [1.74, 9.4, 17.496], [1.647, 9.702, 13.87], [0.964, 6.437, 17.492], [1.183, 2.547, 17.661], [7.564, 8.462, 13.57], [7.712, 10.344, 15.25], [9.114, 5.816, 14.006], [2.646, 0.529, 15.958], [9.998, 6.505, 13.263], [4.263, 7.518, 15.742], [2.601, 9.761, 16.451], [2.944, 4.494, 19.107], [1.772, 1.232, 13.742], [7.656, 9.386, 14.418], [3.53, 8.778, 16.167], [10.052, 2.922, 15.779], [0.137, 7.573, 13.883], [7.632, 4.455, 17.435], [5.318, 7.535, 14.955], [9.616, 4.141, 16.23]]}, "run_times": ["melt and quench of 2 cells with the learned potential PET-MAD, 64 runs (164 atoms): 1,990 to 3,538 s each on 4 vCPUs (AMD EPYC, Intel Xeon).", "r²SCAN relaxation, 128 runs (164 atoms): 103 to 1,039 s each on 16 vCPUs (AMD EPYC, Intel Xeon).", "HSE06 single point, 4 runs (164 atoms): 439 to 869 s each on 16 vCPUs (AMD EPYC, Intel Xeon)."]}